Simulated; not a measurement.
{"formula": "Y3Ga5SnO14", "space_group": "P321", "property": "electric field gradients and quadrupole couplings", "method": {"name": "r²SCAN", "program": "dft", "known_error": "In our tests on 74 crystals, 83 quadrupole couplings of various elements lay typically 10% from the measured ones, and within 25% four times in five, though small ones can be far off."}, "notes": ["The gradients are for atoms at rest. Vzz is the tensor's principal value of largest size. A coupling is the size of eQVzz/h, for the isotope's tabulated quadrupole moment Q (Stone, IAEA, INDC(NDS)-0833, 2021). A site's number counts its element's sites in the structure's order.", "Spin–orbit coupling is left out, which can move the gradients at and beside Sn. In our tests it moved some heavy elements' by next to nothing, and Bi's in Bi₂Se₃ by over half.", "The remaining notes are on the crystal's structure and ground state.", "The gap in r²SCAN is typically 20 to 30% too narrow, by our tests."], "caution": "Some of these results are doubtful; see the notes after them.", "structure": {"cell": {"a": 7.997, "c": 5.099}, "sites": [["Y", "3e", 0.4266, 0, 0], ["Ga", "2d", "1/3", "2/3", 0.4647], ["Ga", "3f", 0.7554, 0, 0.5], ["Sn", "1a", 0, 0, 0], ["O", "2d", "1/3", "2/3", 0.8188], ["O", "6g", 0.0721, 0.2303, 0.7535], ["O", "6g", 0.1334, 0.6714, 0.2889]], "relaxed_in": "r²SCAN", "starting_structure": "a guess, made by putting other elements into another crystal's structure, and relaxing or resizing it with learned potentials"}, "values": {"sites": {"Y": {"Vzz_1e21_V_per_m2": 6.64, "asymmetry": 0.94}, "Ga1": {"Vzz_1e21_V_per_m2": -7.25, "asymmetry": 0.0, "Vzz_axis": "along c (towards a neighbouring O)", "isotope": "69Ga", "quadrupole_coupling_size_MHz": 30.0, "highest_NQR_line_MHz": 15.0}, "Ga2": {"Vzz_1e21_V_per_m2": -6.1, "asymmetry": 0.22, "Vzz_axis": "at 29° to its shortest bond (to O)", "isotope": "69Ga", "quadrupole_coupling_size_MHz": 25.2, "highest_NQR_line_MHz": 12.7}, "Sn": {"Vzz_1e21_V_per_m2": -5.13, "asymmetry": 0.0}, "O1": {"Vzz_1e21_V_per_m2": 5.95, "asymmetry": 0.0, "isotope": "17O", "quadrupole_coupling_size_MHz": 3.68, "highest_NQR_line_MHz": 1.11}, "O2": {"Vzz_1e21_V_per_m2": -6.1, "asymmetry": 0.78, "isotope": "17O", "quadrupole_coupling_size_MHz": 3.77, "highest_NQR_line_MHz": 1.03}, "O3": {"Vzz_1e21_V_per_m2": -4.56, "asymmetry": 0.56, "isotope": "17O", "quadrupole_coupling_size_MHz": 2.82, "highest_NQR_line_MHz": 0.802}}}, "ground_state": {"method": "r²SCAN", "program": "dft", "energy_above_hull_meV_per_atom": 64, "magnetic_order": "none"}, "notes_on_the_results": {"notes": ["By Löwdin's projections, Ga1's p orbital along the axis of Vzz holds 0.47 electrons, and the two across it 0.43 each on average; Ga2's p orbital along the axis of Vzz holds 0.45 electrons, and the two across it 0.42 each on average. These counts move charge from anions to cations, so they compare only between sites with like neighbours, and to about 0.03 electron. In our tests an imbalance of under 0.2 electron followed the gradient poorly.", "Where the asymmetry is near 1, Vzz's sign and axis say little."]}, "run_times": {"this_property": ["r²SCAN single point with electric field gradients (23 atoms, 180 k-points): 31 s on 4 vCPUs (AMD EPYC).", "r²SCAN single point (23 atoms, 180 k-points): 44 s on 4 vCPUs (AMD EPYC).", "Together these used 5.0 vCPU-minutes."]}}